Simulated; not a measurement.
{"formula": "La2O3", "space_group": "P-3m1", "property": "relaxed structure and ground state", "method": {"name": "PBE0", "program": "dft", "in_general": "The crystal is relaxed with density functional theory in a plane-wave PAW code, using PBE0, a hybrid functional with a quarter of exact exchange, with spin. DFT starts from a learned potential's guess (PET-MAD or PET-OMat) where that lies near the starting structure, and from the starting structure too where the guess goes far. A few collinear magnetic orders are tried wherever a moment survives, and the relaxation keeps the starting symmetry unless such an order lowers it. All this is at 0 K, for perfectly ordered crystals, without zero-point energy, spin–orbit coupling, a Hubbard U or long-range dispersion forces. Here r²SCAN relaxes each crystal first and searches its magnetic orders. PBE0 then relaxes it again on a coarser k-mesh, and its energy is corrected to the usual mesh by the change that r²SCAN shows between the two. In HSE06, where we tested it, that leaves an error of about 2 meV per atom in an insulator, and up to 20 in a metal. Where both functionals give a crystal no moments and a gap of over 0.15 eV, and r²SCAN shows that the coarser mesh displaces its structure, that is corrected in the same way."}, "structure": {"cell": {"a": 3.921, "c": 6.137}, "sites": [["La", "2d", "1/3", "2/3", 0.2473], ["O", "1a", 0, 0, 0], ["O", "2d", "1/3", "2/3", 0.6455]], "relaxed_in": "PBE0", "starting_structure": "a calculated one from the Materials Project", "before_relaxation": {"space_group": "P-3m1", "cell": {"a": 3.931, "c": 6.112}, "sites": [["La", "2d", "1/3", "2/3", 0.2462], ["O", "1a", 0, 0, 0], ["O", "2d", "1/3", "2/3", 0.6459]]}}, "values": {"volume_Å3_per_atom": 16.34, "density_g_per_cm3": 6.62, "formation_energy_eV_per_atom": -3.553, "band_gap_eV": 6.03, "least_direct_gap_eV": 6.15, "magnetic_order": "none"}, "notes_on_the_results": {"notes": ["Relaxed La₂O₃: space group P-3m1, 5 atoms in the primitive cell, 16.34 Å³ per atom, 6.62 g/cm³", "Neighbours: La has 7 O (3 at 2.36, 1 at 2.44 and 3 at 2.73 Å). O1 has 6 La at 2.73 Å. O2 has 4 La (3 at 2.36 and 1 at 2.44 Å). The shortest La–La distance is 3.79 Å.", "Formation energy: −3.553 eV per atom, from double hcp La (space group P6_3/mmc) and O₂ molecules.", "Magnetism: no moments.", "r²SCAN had relaxed the crystal to 16.43 Å³ per atom.", "Band gap (PBE0): 6.03 eV, indirect, from L to K. The least direct gap is 6.15 eV, at K. On this structure r²SCAN's gap is 4.22 eV, and its least direct gap is 4.33 eV."]}, "run_times": {"this_calculation": ["r²SCAN single point, 4 runs (5 atoms): from 3 s (48 k-points) to 6 s (450 k-points) on 4 vCPUs, summing to 17 s.", "r²SCAN relaxation (5 atoms, 144 k-points, 6 steps): 5 s on 4 vCPUs (Intel Xeon 6975P-C).", "PBE0 relaxation (5 atoms, 48 k-points, 4 steps): 9 s on 16 vCPUs (Intel Xeon).", "r²SCAN single point with band energies, 4 runs (5 atoms, 144 k-points): from 4 s (bands at 44 k-points) to 5 s (bands at 101 k-points) on 4 vCPUs (AMD EPYC), summing to 17 s.", "PBE0 single point with band energies (5 atoms, 75 k-points, bands at 5 k-points): 4 s on 16 vCPUs (AMD EPYC).", "Together these used 6.1 vCPU-minutes."]}}